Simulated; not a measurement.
{"formula": "ScNiRuZn", "space_group": "F-43m", "property": "relaxed structure and formation energy", "method": {"name": "r²SCAN", "program": "dft", "known_error": "On alloys and other crystals with few anions or none in our tests, it missed measured formation enthalpies by 0.05 eV per atom and volumes by 1.5% on average. Its competing phases and elements may have used any of our builds. Put on one zero, their energies agreed within 0.13 meV per atom in nine of ten, but about one magnetic run in fifty ended in another state."}, "notes": ["A learned potential took the relaxation's first steps, and DFT finished it. No distortion of lower symmetry was looked for, except any that an order of spins or orbitals brings, so the crystal may be unstable against one.", "The hull is built from a list of measured and predicted phases of these elements, in the same method. Most of those were relaxed by a learned potential and then loosely by DFT, which in a few left the potential's cell as it was.", "In our tests the cohesive energies of 22 transition metals missed by 0.4 eV per atom on average, and a compound carries its elements' errors in proportion.", "The states at the Fermi level are averaged over about 0.1 eV.", "Our list of phases has no other structure of this formula, so none was compared."], "structure": {"cell": {"a": 6.089}, "sites": [["Sc", "4a", 0, 0, 0], ["Ni", "4c", 0.25, 0.25, 0.25], ["Ru", "4d", 0.75, 0.75, 0.75], ["Zn", "4b", 0.5, 0.5, 0.5]], "relaxed_in": "r²SCAN", "before_relaxation": {"source": "a calculated one from the Open Quantum Materials Database", "space_group": "F-43m", "cell": {"a": 6.129}, "sites": [["Sc", "4a", 0, 0, 0], ["Ni", "4c", 0.25, 0.25, 0.25], ["Ru", "4d", 0.75, 0.75, 0.75], ["Zn", "4b", 0.5, 0.5, 0.5]]}}, "values": {"formation_energy_eV_per_atom": -0.322, "energy_above_hull_meV_per_atom": 98, "cohesive_energy_eV_per_atom": 4.43, "band_gap_eV": 0.0, "states_at_fermi_level_per_eV_per_atom": 0.64, "unenhanced_sommerfeld_coefficient_mJ_per_K2_per_mol_of_atoms": 1.51, "density_g_per_cm3": 7.95, "volume_Å3_per_atom": 14.11, "magnetic_order": "none", "dimensions_of_bonding": 3, "is_polar": false, "nearest_neighbours_Å": {"Ni–Zn": 2.64, "Sc–Ni": 2.64, "Sc–Ru": 2.64}, "neighbours": {"Sc": "4 Ni at 2.64 Å, 4 Ru at 2.64 Å and 6 Zn at 3.04 Å", "Ni": "4 Sc at 2.64 Å, 4 Zn at 2.64 Å and 6 Ru at 3.04 Å", "Ru": "4 Sc at 2.64 Å, 4 Zn at 2.64 Å and 6 Ni at 3.04 Å", "Zn": "4 Ni at 2.64 Å, 4 Ru at 2.64 Å and 6 Sc at 3.04 Å"}, "lowest_mixture_of_other_formulas": [{"formula": "ScNi4Zn", "space_group": "F-43m", "share_of_atoms": 0.375, "formation_energy_eV_per_atom": -0.384, "structure_is_by_analogy": true}, {"formula": "ScRuZn2", "space_group": "I4/mmm", "share_of_atoms": 0.365, "formation_energy_eV_per_atom": -0.438, "structure_is_from": "Alexandria"}, {"formula": "ScRu2", "space_group": "P6_3/mmc", "share_of_atoms": 0.202, "formation_energy_eV_per_atom": -0.404, "structure_is_from": "the Materials Project"}, {"formula": "Sc6Ru5Zn", "space_group": "Immm", "share_of_atoms": 0.058, "formation_energy_eV_per_atom": -0.591, "structure_is_from": "Alexandria"}], "energy_above_that_mixture_meV_per_atom": 98}, "notes_on_the_results": {"notes": ["The formation energy is relative to hcp Sc (ferromagnetic in r²SCAN, unlike the real metal; the moments lower that metal by about 40 meV per Sc atom), ferromagnetic fcc Ni, hcp Ru and hcp Zn.", "No lower state came from starting with parallel or opposed spins."]}, "run_times": {"relaxation_and_ground_state": ["The learned potential PET-OMat, first guess at the structure, which DFT may not use (4 atoms): 12 s on 4 vCPUs (AMD EPYC).", "r²SCAN single point, 7 runs: from 6 s (4 atoms, 8×8×8 k-mesh, light settings) to 16 s (8 atoms, 256 k-points, spin-polarised, light settings) on 4 vCPUs (Intel Xeon), summing to 79 s.", "r²SCAN relaxation, 2 runs (4 atoms): 19 s (9×9×9 k-mesh, 5 steps) and 23 s (16×16×16 k-mesh, 4 steps) on 4 vCPUs (Intel Xeon).", "r²SCAN single point with band energies (4 atoms, 9×9×9 k-mesh, bands at 132 k-points): 19 s on 4 vCPUs (Intel Xeon).", "Together these used 10 vCPU-minutes."]}}